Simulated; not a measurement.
{"formula": "TiV2Ir", "space_group": "F-43m", "property": "optical response and colour of a metal", "method": {"name": "r²SCAN", "program": "dft", "known_error": "In our tests on 21 metals, its reflectance near 633 nm missed the measured one by 4 percentage points in the median, but by 19 to 28 in copper, TiN and AuAl₂, and in an earlier test by 38 in VN."}, "notes": ["The spectrum is that of independent particles, without local fields or spin–orbit coupling. The free electrons' damping isn't calculated, but taken as 0.1 eV. The transitions between bands are smeared by 0.1 eV, and their lifetimes, which would smooth peaks and dips, are left out.", "A reflectance is a flat surface's at normal incidence, and the colour is that of its mirror reflection in daylight. They and ε are means over polarisations. The film is free-standing and has that mean ε, and the sunlight is AM1.5G. The sphere is far smaller than the wavelength, and a value for a range is a mean over photon energy.", "These are the figures of the magnetic order that is given, and can change much with that order. The plasma energy and colour can be far off if the moments are false.", "The lowest plasmon is taken as the first energy at which ε₁ rises through zero with an ε₂ under 2, or under 5 if that zero is sharp. The strongest peak of energy loss can lie far higher. Over 8 eV ε₁ often grazes zero, so the plasmon can be many eV wide, and another zero could have counted. Its energy hasn't been tested against measurement.", "The remaining notes are on the crystal's structure and ground state.", "r²SCAN can give a metal moments that are too large, or that the real one lacks, and can choose the wrong order."], "values": {"unscreened_plasma_energy_of_free_electrons_eV": 4.26, "lowest_plasmon_eV": 13.58, "interband_onset_eV": null, "reflectance_percent": {"450 nm": 60, "550 nm": 58, "633 nm": 62, "650 nm": 62}, "permittivity_at_633_nm": {"ε1": 0.74, "ε2": 35}, "interband_ε2": {"0.5 eV": 62, "0.75 eV": 47, "1 eV": 39, "1.25 eV": 33, "1.5 eV": 36, "2 eV": 33, "3 eV": 20, "5 eV": 12}, "colour_CIELAB": {"L*": 81, "a*": 2, "b*": -1, "C*": 2}, "sunlight_absorbed_by_an_opaque_piece_percent": 39, "daylight_through_a_10_nm_film_percent": 14, "absorption_of_a_small_sphere_in_water_um2_per_um3": {"400 to 700 nm": 9.8, "700 to 1350 nm": 3.6}, "mean_interband_ε2_from_800_to_2500_nm": 41}, "structure": {"cell": {"a": 6.093}, "sites": [["Ti", "4a", 0, 0, 0], ["V", "4b", 0.5, 0.5, 0.5], ["V", "4c", 0.25, 0.25, 0.25], ["Ir", "4d", 0.75, 0.75, 0.75]], "relaxed_in": "r²SCAN", "starting_structure": "a calculated one from the Open Quantum Materials Database"}, "ground_state": {"method": "r²SCAN", "program": "dft", "energy_above_hull_meV_per_atom": 49, "magnetic_order": "ferrimagnetic"}, "notes_on_the_results": {"notes": ["The mean ε₁ first rises through zero at 0.89 eV, but with an ε₂ of 42 that is too damped to count as a plasmon. The lowest zero that is sharp, or has little loss, is the plasmon at 13.58 eV.", "The mean ε₂ of the transitions between bands is already over 1 at 0.3 eV, the lowest energy that is looked at, so no onset is given. A clear window, in which it stays under 1 just above the plasmon, is looked for only where the plasmon lies under 5 eV.", "The absorption of a small sphere of it in water has no strong, clear peak between 0.5 and 5 eV, but rises to 45 μm² per μm³ by 5 eV. The sphere's plasmon needs ε₁ near −3.5 and a small ε₂.", "The remaining notes are on the crystal's structure and ground state.", "Another structure of this formula, one from OQMD in space group Ama2, lies 7 meV per atom below the crystal."]}, "run_times": {"this_property": ["r²SCAN single point with independent-particle optics (4 atoms, 16×16×16 k-mesh, 67 bands, k·p interpolation between the k-points, spin-polarised): 2.3 min on 4 vCPUs (Intel Xeon)."]}}